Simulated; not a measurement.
{"formula": "Ni6Pt2Sb", "space_group": "P-1", "property": "relaxed structure and formation energy", "method": {"name": "r²SCAN", "program": "dft", "known_error": "On magnetic metals in our tests, it missed measured formation enthalpies by 0.08 eV per atom and volumes by 2% on average. Its competing phases and elements may have used any of our builds. Put on one zero, their energies agreed within 0.13 meV per atom in nine of ten, but about one magnetic run in fifty ended in another state."}, "notes": ["A learned potential took the relaxation's first steps, and DFT finished it. No distortion of lower symmetry was looked for, except any that an order of spins or orbitals brings, so the crystal may be unstable against one.", "The values with spin–orbit coupling rest on a further run, with no atom moved and the spins started along c. All the others leave it out.", "The hull is built from a list of measured and predicted phases of these elements, in the same method. Most of those were relaxed by a learned potential and then loosely by DFT, which in a few left the potential's cell as it was.", "In our tests the cohesive energies of 22 transition metals missed by 0.4 eV per atom on average, and a compound carries its elements' errors in proportion.", "The states at the Fermi level are averaged over about 0.1 eV.", "A label such as Ni1 counts that element's sites, in the structure's order.", "The formation energy is relative to ferromagnetic fcc Ni, fcc Pt and rhombohedral Sb.", "Our list of phases has no other structure of this formula, so none was compared.", "r²SCAN can give a metal moments that are too large, or that the real one lacks, and can choose the wrong order."], "values": {"formation_energy_eV_per_atom": -0.078, "energy_above_hull_meV_per_atom": 70, "cohesive_energy_eV_per_atom": 4.72, "band_gap_eV": 0.0, "states_at_fermi_level_per_eV_per_atom": 0.99, "unenhanced_sommerfeld_coefficient_mJ_per_K2_per_mol_of_atoms": 2.34, "density_g_per_cm3": 12.62, "volume_Å3_per_atom": 12.64, "magnetic_order": "ferromagnetic", "kind_of_order_is_decided_in_this_method": true, "net_moment_μB_per_formula_unit": 3.43, "formation_energy_with_spin_orbit_eV_per_atom": -0.073, "band_gap_with_spin_orbit_eV": 0.0, "states_at_fermi_level_with_spin_orbit_per_eV_per_atom": 1.01, "dimensions_of_bonding": 3, "is_polar": false, "nearest_neighbours_Å": {"Ni–Ni": 2.55, "Ni–Pt": 2.55, "Ni–Sb": 2.56}, "neighbours": {"Ni1": "7 Ni at 2.55 to 2.69 Å, 4 Pt at 2.56 to 2.64 Å and 1 Sb at 2.62 Å [cuboctahedron]", "Ni2": "3 Sb (1 at 2.56, 1 at 2.61 and 1 at 2.63 Å), 7 Ni at 2.57 to 2.69 Å and 2 Pt at 2.63 Å [cuboctahedron]", "Ni3": "7 Ni at 2.55 to 2.66 Å, 4 Pt at 2.55 to 2.68 Å and 1 Sb at 2.65 Å [cuboctahedron]", "Pt": "10 Ni at 2.55 to 2.68 Å, 1 Pt at 2.68 Å and 1 Sb at 2.70 Å [cuboctahedron]", "Sb": "10 Ni at 2.56 to 2.65 Å and 2 Pt at 2.70 Å [cuboctahedron]"}, "lowest_mixture_of_other_formulas": [{"formula": "Ni3Pt", "space_group": "Pm-3m", "share_of_atoms": 0.667, "formation_energy_eV_per_atom": -0.09, "structure_is_from": "the Materials Project"}, {"formula": "PtSb2", "space_group": "Pa-3", "share_of_atoms": 0.167, "formation_energy_eV_per_atom": -0.53, "structure_is_from": "the Materials Project"}, {"formula": "Ni", "share_of_atoms": 0.167}], "energy_above_that_mixture_meV_per_atom": 70}, "structure": {"cell": {"a": 4.489, "b": 4.51, "c": 6.946, "alpha": 72.16, "beta": 71.28, "gamma": 60.2}, "sites": [["Ni", "2i", 0.0999, 0.7823, 0.6653], ["Ni", "2i", 0.3296, 0.3281, 0.0009], ["Ni", "2i", 0.4464, 0.1124, 0.6641], ["Pt", "2i", 0.2415, 0.544, 0.3357], ["Sb", "1a", 0, 0, 0]], "relaxed_in": "r²SCAN", "before_relaxation": {"source": "a calculated one from the Alexandria database", "space_group": "P-1", "cell": {"a": 4.529, "b": 4.557, "c": 6.98, "alpha": 72.28, "beta": 71.24, "gamma": 60.36}, "sites": [["Ni", "2i", 0.0991, 0.7844, 0.666], ["Ni", "2i", 0.3295, 0.3294, 0.0008], ["Ni", "2i", 0.4426, 0.112, 0.6657], ["Pt", "2i", 0.2421, 0.5435, 0.336], ["Sb", "1a", 0, 0, 0]]}}, "run_times": {"relaxation_and_ground_state": ["The learned potential PET-OMat, first guess at the structure, which DFT may not use (9 atoms): 9 s on 4 vCPUs (AMD EPYC).", "r²SCAN single point (9 atoms, 90 k-points, spin-polarised): 18 s on 4 vCPUs (AMD EPYC).", "r²SCAN single point, 43 runs: from 9 s (9 atoms, 450 k-points, light settings) to 86 s (18 atoms, 432 k-points, spin-polarised) on 16 vCPUs, summing to 21 min.", "r²SCAN relaxation, 2 runs (spin-polarised, 5 steps): 35 s (9 atoms, 360 k-points) and 89 s (18 atoms, 432 k-points) on 16 vCPUs (AMD EPYC).", "r²SCAN single point, with its SCF unconverged (18 atoms, 225 k-points, spin-polarised, light settings): 4.8 min on 16 vCPUs (AMD EPYC).", "r²SCAN single point, 3 runs (spin-polarised, light settings): from 4.1 min (9 atoms, 450 k-points) to 12 min (18 atoms, 225 k-points) on 32 vCPUs, summing to 23 min.", "r²SCAN single point (18 atoms, 216 k-points, spin-polarised, light settings): 3.1 min on 16 vCPUs (Intel Xeon).", "r²SCAN single point with band energies, 2 runs (9 atoms, 864 k-points, bands at 497 k-points, spin-polarised): 59 s to 1.8 min each on 16 vCPUs.", "r²SCAN single point with density of states (9 atoms, 196 k-points, 1,568-point k-mesh for the density of states, spin-polarised): 27 s on 16 vCPUs (AMD EPYC).", "r²SCAN+SOC single point with density of states (9 atoms, 196 k-points, 1,568-point k-mesh for the density of states): 82 s on 16 vCPUs (AMD EPYC).", "Together these used 22 vCPU-hours."]}}